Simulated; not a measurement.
{"series": "Ions by the loss of CO from M(CO)5(N2), in the gas", "what_changes": "the central atom, M", "about": "These values are gathered from the members' own records, and the series may have further members that aren't given here. A pair of members is compared in the methods that have both. The methods disagree on it if two put it in opposite orders, each by more than any stated margin, and it's otherwise too close to tell if one is within that margin. Signs are counted likewise. A percentage is null where the mean size is within the margin. Agreement between methods doesn't show that they're right.", "quantities": [{"quantity": "the threshold at 0 K of dissociative ionisation, in eV", "methods_and_checks": ["A threshold is the least energy that an electron has to bring for the parts at rest, with no barrier or resonance calculated, and a negative one means that the step gives out energy. Single points in PySCF, in a triple-zeta basis with diffuse functions (quadruple zeta for CCSD(T)), on ωB97X-D3(BJ) structures, with a shared spin–orbit shift and, unless the value is vertical, zero-point energy. A member may never have been made. Each ion has the lowest form that any start reached. Other isomers weren't searched for, and may lie lower. The check that follows covers only the members that are marked as within it. On 16 measured thresholds of dissociative ionisation (of halomethanes, three hydrides and three carbonyls), ωB97M-V is off by a mean of 0.25 eV (2.1%), which passes the limit of 3% that was set beforehand, as do its trends."], "members": [{"member": "e⁻ + Cr(CO)5(N2) → Cr(CO)4(N2)⁺ + CO + 2 e⁻", "note": "It's within the check. The methods disagree on the spin of Cr(CO)4(N2)⁺: the doublet is lower in r²SCAN-D4 and B2GP-PLYP-D3(BJ), by up to 0.19 eV. The relaxed Cr(CO)4(N2)⁺ is taken as the quartet in every method. ωB97M-V lies 0.79 eV outside the other functionals' range for this value, so the main value is unsure. In smaller compounds of transition metals where it did so, CCSD(T) usually lay towards the others. Its own record has more doubts.", "ωB97M-V": 8.46, "PBE0-D3(BJ)": 9.25, "r²SCAN-D4": 10.03, "B2GP-PLYP-D3(BJ)": 10.7}, {"member": "e⁻ + Mo(CO)5(N2) → Mo(CO)4(N2)⁺ + CO + 2 e⁻", "note": "ωB97M-V lies 0.63 eV outside the other functionals' range for this value, so the main value is unsure. In smaller compounds of transition metals where it did so, CCSD(T) usually lay towards the others.", "ωB97M-V": 9.17, "PBE0-D3(BJ)": 9.8, "r²SCAN-D4": 10.03, "B2GP-PLYP-D3(BJ)": 9.94}, {"member": "e⁻ + W(CO)5(N2) → W(CO)4(N2)⁺ + CO + 2 e⁻", "note": "ωB97M-V lies 0.63 eV outside the other functionals' range for this value, so the main value is unsure. In smaller compounds of transition metals where it did so, CCSD(T) usually lay towards the others.", "ωB97M-V": 9.53, "PBE0-D3(BJ)": 10.16, "r²SCAN-D4": 10.38, "B2GP-PLYP-D3(BJ)": 10.22}], "agreement": {"margin": 0.05, "all methods": {"on_each_member's_sign": {"agree": 3, "disagree": 0}, "on_each_pair's_order": {"agree": 1, "disagree": 2}}, "PBE0-D3(BJ) against ωB97M-V": {"on_each_member's_sign": {"agree": 3, "disagree": 0}, "on_each_pair's_order": {"agree": 3, "disagree": 0}, "mean_difference": 0.683, "mean_absolute_difference_as_percent_of_the_mean_size": 7.5, "mean_absolute_difference_in_changes_between_members_as_percent_of_their_mean_size": 15.0}, "r²SCAN-D4 against ωB97M-V": {"on_each_member's_sign": {"agree": 3, "disagree": 0}, "on_each_pair's_order": {"agree": 2, "disagree": 0, "too_close_to_tell": 1}, "mean_difference": 1.09, "mean_absolute_difference_as_percent_of_the_mean_size": 12.1, "mean_absolute_difference_in_changes_between_members_as_percent_of_their_mean_size": 67.3}, "B2GP-PLYP-D3(BJ) against ωB97M-V": {"on_each_member's_sign": {"agree": 3, "disagree": 0}, "on_each_pair's_order": {"agree": 1, "disagree": 2}, "mean_difference": 1.23, "mean_absolute_difference_as_percent_of_the_mean_size": 13.6, "mean_absolute_difference_in_changes_between_members_as_percent_of_their_mean_size": 144.9}}}, {"quantity": "the threshold at 0 K of dissociative attachment, with the electron on what remains, in eV", "methods_and_checks": ["A threshold is the least energy that an electron has to bring for the parts at rest, with no barrier or resonance calculated, and a negative one means that the step gives out energy. Single points in PySCF, in a triple-zeta basis with diffuse functions (quadruple zeta for CCSD(T)), on ωB97X-D3(BJ) structures, with a shared spin–orbit shift and, unless the value is vertical, zero-point energy. A member may never have been made. Each ion has the lowest form that any start reached. Other isomers weren't searched for, and may lie lower. Thresholds of attachment aren't checked against measurements."], "members": [{"member": "e⁻ + Cr(CO)5(N2) → Cr(CO)4(N2)⁻ + CO", "note": "The double hybrid lies 0.62 eV outside the other functionals' range for this value. Either side may be wrong, as where one determinant describes a species badly. In the reference determinant of B2GP-PLYP-D3(BJ), Cr(CO)4(N2)⁻ is a mixture of spins (⟨S²⟩ is 1.17, against 0.75 for a pure doublet), which makes B2GP-PLYP-D3(BJ) less sure.", "ωB97M-V": -0.11, "PBE0-D3(BJ)": -0.28, "r²SCAN-D4": -0.46, "B2GP-PLYP-D3(BJ)": 0.52}, {"member": "e⁻ + Mo(CO)5(N2) → Mo(CO)4(N2)⁻ + CO", "ωB97M-V": -0.04, "PBE0-D3(BJ)": -0.16, "r²SCAN-D4": -0.3, "B2GP-PLYP-D3(BJ)": -0.07}, {"member": "e⁻ + W(CO)5(N2) → W(CO)4(N2)⁻ + CO", "ωB97M-V": -0.04, "PBE0-D3(BJ)": -0.11, "r²SCAN-D4": -0.24, "B2GP-PLYP-D3(BJ)": 0.01}], "agreement": {"margin": 0.05, "all methods": {"on_each_member's_sign": {"agree": 0, "disagree": 1, "too_close_to_tell": 2}, "on_each_pair's_order": {"agree": 0, "disagree": 2, "too_close_to_tell": 1}}, "PBE0-D3(BJ) against ωB97M-V": {"on_each_member's_sign": {"agree": 1, "disagree": 0, "too_close_to_tell": 2}, "on_each_pair's_order": {"agree": 2, "disagree": 0, "too_close_to_tell": 1}, "mean_difference": -0.12, "mean_absolute_difference_as_percent_of_the_mean_size": 189.5, "mean_absolute_difference_in_changes_between_members_as_percent_of_their_mean_size": null}, "r²SCAN-D4 against ωB97M-V": {"on_each_member's_sign": {"agree": 1, "disagree": 0, "too_close_to_tell": 2}, "on_each_pair's_order": {"agree": 2, "disagree": 0, "too_close_to_tell": 1}, "mean_difference": -0.27, "mean_absolute_difference_as_percent_of_the_mean_size": 426.3, "mean_absolute_difference_in_changes_between_members_as_percent_of_their_mean_size": null}, "B2GP-PLYP-D3(BJ) against ωB97M-V": {"on_each_member's_sign": {"agree": 0, "disagree": 1, "too_close_to_tell": 2}, "on_each_pair's_order": {"agree": 0, "disagree": 2, "too_close_to_tell": 1}, "mean_difference": 0.217, "mean_absolute_difference_as_percent_of_the_mean_size": 373.7, "mean_absolute_difference_in_changes_between_members_as_percent_of_their_mean_size": null}}}]}